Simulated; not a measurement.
{"formula": "Ca2O(SO4)", "space_group": "C2/m", "property": "refractive index and optical absorption", "method": {"name": "r²SCAN by independent particles, moved to HSE06's gap, without excitons, local fields, phonons or spin–orbit coupling", "program": "dft", "known_error": "In our tests on 54 crystals with direct gaps over 1.2 eV, it missed the refractive index measured below the gap by 3% on average, while Abbe numbers were about a quarter too high, and absorption near the edge was often only half the measured."}, "notes": ["The remaining notes are on the crystal's structure and ground state.", "The gap in r²SCAN is typically 20 to 30% too narrow, by our tests."], "values": {"refractive_index_at_long_wavelengths": 1.67, "electronic_permittivity": 2.79, "refractive_index_at_589_nm": 1.69, "refractive_index_at_589_nm_by_polarisation": {"nearly perpendicular to the bc plane": 1.68, "at 3° from c": 1.69, "along b": 1.69}, "birefringence_at_long_wavelengths": 0.014, "birefringence_at_589_nm": 0.016, "abbe_number": 57, "onset_of_direct_absorption_at_1_per_μm_eV": 5.2, "onset_above_band_gap_eV": 0.22, "onset_of_direct_absorption_at_10_per_μm_eV": 7.23, "direct_absorption_at_589_nm_per_μm": 0, "efficiency_of_an_ideal_solar_cell_0.5_μm_thick_by_direct_absorption_percent": 0.0}, "structure": {"cell": {"a": 12.158, "b": 5.533, "c": 6.926, "beta": 110.62}, "sites": [["Ca", "4i", 0.0076, 0, 0.7697], ["Ca", "4i", 0.3537, 0, 0.8845], ["S", "4i", 0.3147, 0, 0.3562], ["O", "4g", 0, 0.2495, 0], ["O", "4i", 0.1957, 0, 0.3654], ["O", "4i", 0.4019, 0, 0.5664], ["O", "8j", 0.1712, 0.2818, 0.7617]], "relaxed_in": "r²SCAN", "starting_structure": "a calculated one from the Open Quantum Materials Database"}, "ground_state": {"method": "r²SCAN", "program": "dft", "energy_above_hull_meV_per_atom": 99, "magnetic_order": "none"}, "notes_on_the_results": {"notes": ["Every transition is moved up by 0.96 eV, which makes the least direct gap 5.03 eV, as in HSE06. The band gap in HSE06 is 4.98 eV, and without phonons nothing is absorbed between the two.", "The transition across r²SCAN's least direct gap, at Γ, is weak: its Kane energy 2|p|²/m is 0.47 eV, as a mean over polarisations. No transition at that point up to 3.0 eV higher has a mean Kane energy of 1 eV.", "Some polarisation reaches 1 per μm at 5.05 eV, and at 6.26 eV all of them do, a spread of 1.21 eV. The first polarisation lies along b and the last nearly perpendicular to the bc plane, 90° apart.", "Up to 12 eV, the mean ε₂, smoothed by 0.1 eV, has peaks of 0.38 at 6.7 eV, 2.8 at 9.3 eV, 3.7 at 10.4 eV and 3.6 at 11.4 eV.", "The onsets share the error of HSE06's gap. In our tests on crystals other than halides to which it gave 4 to 6 eV, HSE06 missed 14 measured band gaps by 0.4 eV on average, nearly always too narrow, and 28 edges of absorption by as much, either way."]}, "run_times": {"this_property": ["HSE06 single point with band energies (16 atoms, 30 k-points, bands at 2 k-points): 12 s on 16 vCPUs (AMD EPYC).", "r²SCAN single point with independent-particle optics (16 atoms, 100 k-points, 124 bands, k·p interpolation between the k-points): 52 s on 4 vCPUs (AMD EPYC).", "r²SCAN single point with independent-particle optics (16 atoms, 100 k-points, 1 k-point for the optics, 48 empty bands): 19 s on 4 vCPUs (AMD EPYC).", "Together these used 7.9 vCPU-minutes."]}}